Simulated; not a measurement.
{"formula": "RbSb2O4(PO4)", "space_group": "C2/c", "property": "spin–orbit splittings at the band edges", "method": {"name": "r²SCAN with spin–orbit coupling", "program": "dft", "known_error": "In our tests on 11 semiconductors with no atom heavier than tellurium, r²SCAN's split-off energies were typically 5% under the measured ones (in Carrier and Wei, arXiv:cond-mat/0403409), while its gaps are usually too narrow, and its spin splittings have had only one test against measurement (Sakano et al., arXiv:1205.3005)."}, "notes": ["The bands, and so the gap, were made self-consistent with spin–orbit coupling, with no atom moved.", "The crystal has an inversion, which with time reversal keeps every level twofold, so no band's spins are split.", "Coordinates of k are in the reciprocal axes of the conventional cell.", "The remaining notes are on the crystal's structure and ground state.", "The gap in r²SCAN is typically 20 to 30% too narrow, by our tests."], "structure": {"cell": {"a": 12.537, "b": 7.14, "c": 15.101, "beta": 96.63}, "sites": [["Rb", "8f", 0.0314, 0.1187, 0.3895], ["Sb", "8f", 0.1772, 0.3697, 0.9368], ["Sb", "8f", 0.249, 0.3704, 0.2538], ["P", "8f", 0.0997, 0.3903, 0.6069], ["O", "8f", 0.0164, 0.3722, 0.9349], ["O", "8f", 0.1127, 0.447, 0.1742], ["O", "8f", 0.1274, 0.2022, 0.6537], ["O", "8f", 0.1636, 0.1849, 0.841], ["O", "8f", 0.1683, 0.1653, 0.026], ["O", "8f", 0.1705, 0.4209, 0.3557], ["O", "8f", 0.1712, 0.4224, 0.5322], ["O", "8f", 0.1862, 0.1197, 0.248]], "relaxed_in": "r²SCAN", "starting_structure": "a calculated one from the Materials Cloud three-dimensional crystals database, as copied in the data set Massive Atomic Diversity"}, "values": {"r²SCAN_gap_without_the_coupling_eV": 3.21, "r²SCAN_gap_with_the_coupling_eV": 3.21, "valence_top_at": "near k = (0.33, 0.5, 0)", "conduction_bottom_at": "Γ", "valence_spin_splitting_meV": 0, "valence_spin_splitting_coefficient_α_eV_Å": 0, "conduction_spin_splitting_meV": 0, "conduction_spin_splitting_coefficient_α_eV_Å": 0}, "ground_state": {"method": "r²SCAN", "program": "dft", "energy_above_hull_meV_per_atom": 0, "magnetic_order": "none"}, "notes_on_the_results": {"notes": ["Without the coupling, neither edge is a threefold level that lies clear of the other bands, so no split-off energy is given."]}, "run_times": {"this_property": ["r²SCAN+SOC single point with band energies (48 atoms, 16 k-points, with a search for the band edges over many further k-points): 37 s on 16 vCPUs (AMD EPYC)."]}}